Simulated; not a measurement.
{"formula": "MnPt9Zn2", "space_group": "P4/mmm", "property": "magnetocrystalline anisotropy and orbital moments", "method": {"name": "r²SCAN with spin–orbit coupling, in the projected form, by second variation, summed by tetrahedra", "program": "dft", "known_error": "On 20 ferromagnetic metals in our tests, given their measured structures and orders, it had the measured easy direction for 16 and the anisotropy constant within a factor of two for 10, but another order can reverse its sign. r²SCAN has no unique form for spins that can tilt. On 60 random magnets with small cells, in the DFT code but with smearing, older PAW data and coarser k-meshes, the spin–orbit part in its multicollinear form, which we trust less, differed from the projected form's by a median of 21%, and had the other sign for 6. In the projected form, second variation came within 10% of self-consistent runs for 56 of the 58 of those that had both."}, "notes": ["With so heavy an element, second variation can be a third off a self-consistent result.", "The anisotropy is for 0 K, and includes the dipolar energy. We haven't tested the orbital moments against measurements.", "An element's sites are numbered as they come in the structure.", "The remaining notes are on the crystal's structure and ground state.", "r²SCAN can give a metal moments that are too large, or that the real one lacks, and can choose the wrong order."], "caution": "The crystal's structure or ground state is in some doubt; see the notes after the results.", "values": {"anisotropy_constant_MJ_per_m3": -0.58, "anisotropy_energy_meV_per_magnetic_atom": -0.65, "easy_plane_at_right_angles_to": "c", "direction_is_clear_of_the_k_point_error": true, "field_that_turns_it_out_of_the_plane_T": 5.3, "spin_magnetisation_T": 0.27, "orbital_moments_μB": {"spins along c": {"Mn": 0.025, "Pt1": 0.015, "Pt2": 0.012, "Pt3": 0.004}, "spins along a": {"Mn": 0.03, "Pt1": 0.008, "Pt2": 0.018, "Pt3": 0.004}}}, "structure": {"cell": {"a": 3.903, "c": 11.671}, "sites": [["Mn", "1a", 0, 0, 0], ["Pt", "1c", 0.5, 0.5, 0], ["Pt", "2e", 0, 0.5, 0.5], ["Pt", "2h", 0.5, 0.5, 0.3334], ["Pt", "4i", 0, 0.5, 0.1672], ["Zn", "2g", 0, 0, 0.335]], "relaxed_in": "r²SCAN", "starting_structure": "a calculated one from the Alexandria database"}, "ground_state": {"method": "r²SCAN", "program": "dft", "energy_above_hull_meV_per_atom": 0, "magnetic_order": "ferromagnetic", "kind_of_order_is_decided_in_this_method": false}, "notes_on_the_results": {"notes": ["Spin–orbit coupling is added to the collinear state by second variation. In r²SCAN the spin moments within atomic spheres are Mn 4.04, Pt1 0.15, Pt2 −0.05, Pt4 0.07 μB.", "The spins lie in the plane at right angles to c. Along c they cost 0.65 meV per magnetic atom more, so K = −0.58 MJ/m³, to within about 0.06 from the k-points and how they are summed.", "In meV per magnetic atom, the energy along a less that along c is made of −0.67 from spin–orbit coupling in second variation with smearing, +0.10 from removing the smearing and −0.08 from the dipolar fields between the atoms (without a sample's shape). Half the change in each element's spin–orbit energy is Mn +0.15, Pt −0.31, Zn −0.01. That splits what two elements cause together equally between them, and would add up to the first part if second order were exact. Here the shares add up to −0.17, which is far from it, so they are at best a rough guide to which element causes the anisotropy.", "Orbital moments are means over a site's atoms, projected on orthogonalised (Löwdin) atomic orbitals, in second variation, and positive where parallel to the atom's spin.", "As a magnet it has no easy axis, and so no magnetic hardness.", "The dipolar part is summed over the spin density of the run without spin–orbit coupling. It leaves out each atom's field on itself, taking an atom to be all the points that lie nearest to it.", "In its projected form, r²SCAN sees the spin density only along the direction that is being tested, so a tilt of the spins away from that direction has no exchange field.", "By the DFT code's own check, second variation's spin–orbit part may be off even in sign, through terms of higher order in the coupling or too coarse a k-mesh.", "The finest k-mesh has 5,400 points. The directions' energies are summed on it by tetrahedra, which have no smearing but converge more slowly with the k-mesh. The density, the spin and orbital moments and the elements' shares have a Gaussian smearing of 0.1 eV. The PAW data and the cutoff, of 627 eV, are the defaults of the DFT code.", "The remaining notes are on the crystal's structure and ground state.", "The magnetic order is undecided, since the lowest states are too close to rank with confidence."]}, "run_times": {"this_property": ["r²SCAN single point (12 atoms, 200 k-points, spin-polarised): 64 s on 4 vCPUs (Intel Xeon).", "NumPy and SciPy, dipolar sum over the spin density: 16 s on 4 vCPUs (Intel Xeon).", "r²SCAN single point with force-theorem magnetic anisotropy, continued from the converged state, 2 runs (12 atoms, 200 k-points, spin-polarised): 9.5 min (1,600-point k-mesh for the non-self-consistent bands) and 20 min (5,400-point k-mesh for the non-self-consistent bands) on 4 vCPUs (Intel Xeon).", "Together these used 2.1 vCPU-hours."]}}